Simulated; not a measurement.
{"material": "A free film of tetragonal (P4₂/nmc) ZrO2 with (101) faces, 6 layers of cations thick, at its crystal's own lattice, with 2 × (H2O taken up) on each face of the cell, doped with 1 × (2 Gd for Zr and 1 O vacancy) in the cell", "series": ["A free film of tetragonal (P4₂/nmc) ZrO2 with (101) faces, 6 layers of cations thick, at its crystal's own lattice, with both faces ended alike, doped with 1 × (2 Gd for Zr and 1 O vacancy) in the cell. What changes is the ending.", "A free film of a compound in the phase tetragonal (P4₂/nmc) with (101) faces, 6 layers of cations thick, at its crystal's own lattice, with 2 × (H2O taken up) on each face of the cell, doped with 1 × (2 Gd for the host's cation and 1 O vacancy) in the cell. What changes is the compound.", "A free film of ZrO2, 6 layers of cations thick, with 4 in each, at its crystal's own lattice, with 2 × (H2O taken up) on each face of the cell, doped with 1 × (2 Gd for Zr and 1 O vacancy) in the cell. What changes is the phase and its face.", "A free film of tetragonal (P4₂/nmc) ZrO2 with (101) faces, 6 layers of cations thick, at its crystal's own lattice, with 2 × (H2O taken up) on each face of the cell, doped with 1 × (a dopant's neutral group) in the cell. What changes is the dopant."], "method": "Plane-wave PAW DFT in VASP 6.6.1, with static nuclei and a 600 eV cutoff, on a neutral periodic film of Zr22Gd2O51H8 with 14 Å of vacuum and a dipole correction. It was cut from the crystal's r²SCAN+rVV10 structure (indexed on a cell of 3.595, 3.595 and 5.204 Å at 90.0°, 90.0° and 90.0°), with a face of 7.189 × 7.275 Å at 60.4°. The 4f shell of Gd is held in the core. Energies are on a 1×2 k-mesh that is shifted off Γ. Levels are on a 2×2 one with Γ, which can miss a band's edge, and so are HSE06's energies, as differences from r²SCAN+rVV10's. One-shot HSE06 is HSE06's energy and levels on r²SCAN+rVV10's orbitals, without self-consistency. There is no vibrational energy, substrate or electrode. The cell has 24 cation sites, 4 in each layer, so the dopants aren't dilute. At each depth the learned potential PET-MAD, with an electrostatic term of ours, searched their sites and surroundings, from the undoped film's r²SCAN+rVV10 structure. The dopants stay in the named layers of cations, or for an anion beside them, and anything that only balances their charge may lie about a layer further. The middle is only 2 layers under a face's, so it isn't the bulk. It is both central layers, which dopants may share, so the sign of the vacuum's step there can depend on which the search took. The faces' water and hydroxyls start as in the undoped film. Their protons may move, and their O may be replaced or taken, but they weren't otherwise searched again. A vacancy is the undoped film's site that ends empty, so one at an adsorbed water's or hydroxyl's place means that this has filled the vacancy in the lattice. r²SCAN+rVV10 relaxed the lowest few, with every atom free and steps from PET-MAD, and the other functionals' values are single points on the lowest that keeps the phase, or failing that the lowest. For the solution energy the undoped film takes up 2 cations of bixbyite Gd2O3 and gives off 2 cations of monoclinic ZrO2. By our own mark, a doped film keeps its phase if the bonds of the half of its cations that lie furthest from the dopants are, as vectors, within 0.16 Å of the undoped film's on average.", "known_errors": ["r²SCAN+rVV10's segregation energies, against 4 estimated from annealed surfaces (Y in ZrO2 and Al2O3, Ca in MgO and Mg in Al2O3): 143% off on average (our mark is 50%), and 3 are too large in size; 4 of 4 have the right sign. This missed our marks. Their trends across dopants, and the solution energies, are unchecked.", "The crystals' ionisation energies in HSE06, one-shot or self-consistent, against 9 from photoemission on oxides and GaN: 7% off on average (our mark is 10%), and 3 are too large in size; the changes between them are 71% off (mark 50%), and 24 of 27 go the right way. This missed our marks.", "A search with twice the effort, from another seed, found a lower form, by over 0.05 eV a cell, in 3 of 35 of the dopants' depths that keep their phase. The largest gain was 1.05 eV a cell, or 70% of their mean solution energy.", "With hydrogen on the faces, the levels depend on which of several nearly tied arrangements is lowest. In 33 of our first 94 watered films with several forms, those within 0.1 eV of each other differed by over 0.5 eV in the vacuum's step, and by up to 1.9 eV, or 30% of an ionisation energy.", "In PBEsol, Quantum ESPRESSO's energies for each area differ from VASP's by 1.1% on average, in 82 of our bare films.", "On average over the 319 of our bare ZrO2 films that had both, one-shot HSE06 differs from self-consistent HSE06 by 0.2% in the energy for each area, +0.05 eV (+0.6%) in the ionisation energy and +0.12 eV (+2.4%) in the gap.", "A dopant's own empty level may be further off. One-shot gaps are wider than self-consistent ones by 10% in TiO2, 32% in CeO2, and within 5% of them in our other compounds that had both.", "A doped film often has several nearly tied forms, and which is lowest can change the vacuum's step by 1 eV, or as much as its whole size."], "doubts": ["Some of these results are doubtful; see the notes after them."], "thickness_at_the_crystal's_density_nm": 1.77, "segregation_energy_eV_per_Gd": {"about": "The film's energy with the dopants there, over that with them in its middle.", "in the top layer": {"r²SCAN+rVV10": -0.645, "r²SCAN": -0.608, "PBEsol": -0.539, "LDA": -0.578, "one-shot HSE06": -0.569, "methods_agree_on_the_sign": "yes"}, "in the second layer": {"r²SCAN+rVV10": -0.274, "r²SCAN": -0.257, "PBEsol": -0.292, "LDA": -0.313, "one-shot HSE06": -0.266, "methods_agree_on_the_sign": "yes"}}, "about_the_edges": "Against the vacuum beside each face. The film's own edges are its last filled and first empty levels, wherever in the film they lie.", "the_undoped_film's_own_edges_eV": {"r²SCAN+rVV10": {"top": {"ionisation_energy": 6.88, "electron_affinity": 2.27}, "bottom": {"ionisation_energy": 6.88, "electron_affinity": 2.27}, "gap": 4.61}, "one-shot HSE06": {"top": {"ionisation_energy": 7.69, "electron_affinity": 1.78}, "bottom": {"ionisation_energy": 7.69, "electron_affinity": 1.78}, "gap": 5.9}}, "about_the_sites": "Coordinations are Hoppe's effective ones, with their weighted bond lengths, and charges are Bader's. A vacancy's place is the undoped film's O site that is left over when the others are paired with the doped film's anions. Those often move so that two or more sites share the vacancy, and another of them, a few Å away, could then as well have been given.", "with_the_dopants": {"in the top layer": {"search": "PET-MAD relaxed 1275 starts, of which 2 left the phase, and r²SCAN+rVV10 relaxed 3. Of PET-MAD's starts, 8 came from the forms that like dopants or hosts take. The others ended +0.00 and +0.06 eV from this one.", "r²SCAN+rVV10_change_in_the_bonds_far_from_them_A": 0.01, "that_change_in_each_layer_from_the_top_A": [0.39, 0.15, 0.06, 0.02, 0.01, 0.0], "solution_energy_eV_per_Gd": {"r²SCAN+rVV10": -0.719, "r²SCAN": -0.66, "PBEsol": -0.712, "LDA": -0.867, "one-shot HSE06": -0.683, "methods_agree_on_the_sign": "yes"}, "change_from_the_undoped_film_in_the_top's_vacuum_over_the_bottom's_eV": {"r²SCAN+rVV10": -1.23, "r²SCAN": -1.23, "PBEsol": -1.15, "LDA": -1.16}, "the_film's_own_edges_eV": {"r²SCAN+rVV10": {"top": {"ionisation_energy": 5.66, "electron_affinity": 1.07}, "bottom": {"ionisation_energy": 6.89, "electron_affinity": 2.29}, "gap": 4.59}, "one-shot HSE06": {"top": {"ionisation_energy": 6.47, "electron_affinity": 0.84}, "bottom": {"ionisation_energy": 7.7, "electron_affinity": 2.07}, "gap": 5.63}}, "r²SCAN+rVV10_sites": [{"what": "Gd", "depth_under_the_top_layer_A": 0.04, "coordination": 6.8, "bond_A": 2.326, "bader_charge_e": 2.13}, {"what": "Gd", "depth_under_the_top_layer_A": 0.0, "distances_to_those_before_A": [3.58], "coordination": 6.8, "bond_A": 2.32, "bader_charge_e": 2.13}, {"what": "O vacancy", "depth_under_the_top_layer_A": -2.17, "distances_to_those_before_A": [2.2, 4.2]}]}, "in the second layer": {"search": "PET-MAD relaxed 1840 starts, of which 21 left the phase, and r²SCAN+rVV10 relaxed 3. Of PET-MAD's starts, 10 came from the forms that like dopants or hosts take. The others ended +0.01 and +0.12 eV from this one.", "r²SCAN+rVV10_change_in_the_bonds_far_from_them_A": 0.03, "that_change_in_each_layer_from_the_top_A": [0.68, 0.42, 0.1, 0.04, 0.02, 0.01], "solution_energy_eV_per_Gd": {"r²SCAN+rVV10": -0.348, "r²SCAN": -0.309, "PBEsol": -0.465, "LDA": -0.602, "one-shot HSE06": -0.379, "methods_agree_on_the_sign": "yes"}, "change_from_the_undoped_film_in_the_top's_vacuum_over_the_bottom's_eV": {"r²SCAN+rVV10": -0.76, "r²SCAN": -0.76, "PBEsol": -0.65, "LDA": -0.63}, "the_film's_own_edges_eV": {"r²SCAN+rVV10": {"top": {"ionisation_energy": 6.13, "electron_affinity": 1.89}, "bottom": {"ionisation_energy": 6.89, "electron_affinity": 2.65}, "gap": 4.24}, "one-shot HSE06": {"top": {"ionisation_energy": 6.94, "electron_affinity": 1.44}, "bottom": {"ionisation_energy": 7.69, "electron_affinity": 2.2}, "gap": 5.49}}, "r²SCAN+rVV10_sites": [{"what": "Gd", "depth_under_the_top_layer_A": 2.95, "coordination": 7.7, "bond_A": 2.358, "bader_charge_e": 2.13}, {"what": "Gd", "depth_under_the_top_layer_A": 2.92, "distances_to_those_before_A": [3.57], "coordination": 7.5, "bond_A": 2.354, "bader_charge_e": 2.13}, {"what": "O vacancy", "depth_under_the_top_layer_A": 0.91, "distances_to_those_before_A": [4.04, 4.11]}]}, "in the middle": {"search": "PET-MAD relaxed 809 starts, of which 182 left the phase, and r²SCAN+rVV10 relaxed 3. Of PET-MAD's starts, 13 came from the forms that like dopants or hosts take. The others ended +0.00 and +0.11 eV from this one.", "r²SCAN+rVV10_change_in_the_bonds_far_from_them_A": 0.07, "that_change_in_each_layer_from_the_top_A": [0.14, 0.45, 0.36, 0.1, 0.05, 0.01], "solution_energy_eV_per_Gd": {"r²SCAN+rVV10": -0.074, "r²SCAN": -0.052, "PBEsol": -0.173, "LDA": -0.29, "one-shot HSE06": -0.113, "methods_agree_on_the_sign": "yes"}, "change_from_the_undoped_film_in_the_top's_vacuum_over_the_bottom's_eV": {"r²SCAN+rVV10": -0.38, "r²SCAN": -0.38, "PBEsol": -0.33, "LDA": -0.33}, "the_film's_own_edges_eV": {"r²SCAN+rVV10": {"top": {"ionisation_energy": 6.5, "electron_affinity": 2.29}, "bottom": {"ionisation_energy": 6.88, "electron_affinity": 2.67}, "gap": 4.21}, "one-shot HSE06": {"top": {"ionisation_energy": 7.3, "electron_affinity": 1.84}, "bottom": {"ionisation_energy": 7.69, "electron_affinity": 2.22}, "gap": 5.47}}, "r²SCAN+rVV10_sites": [{"what": "Gd", "depth_under_the_top_layer_A": 5.97, "coordination": 7.6, "bond_A": 2.351, "bader_charge_e": 2.13}, {"what": "Gd", "depth_under_the_top_layer_A": 5.97, "distances_to_those_before_A": [3.59], "coordination": 7.6, "bond_A": 2.351, "bader_charge_e": 2.13}, {"what": "O vacancy", "depth_under_the_top_layer_A": 3.93, "distances_to_those_before_A": [4.04, 4.04]}]}}, "r²SCAN+rVV10_structure_with_the_dopants_in_the_top_layer": {"cell_A": [[7.189, 0.0, 0.0], [3.595, 6.325, 0.0], [0.0, 0.0, 34.3]], "fractional_positions": {"H": "0.8723 0.0658 0.7962; 0.1037 0.2501 0.7733; 0.5649 0.3487 0.7722; 0.1414 0.7993 0.7673; 0.9913 0.0261 0.2220; 0.4916 0.0259 0.2220; 0.0650 0.3781 0.2039; 0.5655 0.3778 0.2038", "O": "0.9844 0.0577 0.7799; 0.1889 0.6896 0.7471; 0.1252 0.2843 0.7471; 0.5934 0.3127 0.7450; 0.6087 0.7512 0.7359; 0.8058 0.9606 0.6986; 0.2409 0.9535 0.6951; 0.7991 0.3959 0.6902; 0.2994 0.4308 0.6865; 0.4612 0.6366 0.6508; 0.9214 0.6327 0.6492; 0.4758 0.0596 0.6464; 0.9588 0.0844 0.6374; 0.1189 0.2920 0.6086; 0.5929 0.3023 0.6075; 0.1464 0.7290 0.6010; 0.6322 0.7372 0.5978; 0.7815 0.9598 0.5652; 0.2661 0.9621 0.5642; 0.8122 0.3879 0.5585; 0.3025 0.4002 0.5544; 0.4470 0.6212 0.5220; 0.9394 0.6240 0.5216; 0.4786 0.0550 0.5136; 0.9744 0.0554 0.5128; 0.6097 0.2861 0.4787; 0.1127 0.2852 0.4786; 0.1480 0.7141 0.4704; 0.6451 0.7177 0.4690; 0.7822 0.9462 0.4357; 0.2800 0.9473 0.4355; 0.8171 0.3747 0.4267; 0.3165 0.3749 0.4266; 0.9496 0.6093 0.3921; 0.4496 0.6090 0.3921; 0.4876 0.0341 0.3831; 0.9868 0.0348 0.3826; 0.1218 0.2657 0.3499; 0.6213 0.2658 0.3499; 0.6585 0.6915 0.3400; 0.1584 0.6916 0.3399; 0.2894 0.9301 0.3046; 0.7890 0.9300 0.3046; 0.8307 0.3476 0.2940; 0.3306 0.3477 0.2939; 0.4622 0.5846 0.2617; 0.9621 0.5846 0.2616; 0.0076 0.9934 0.2495; 0.5074 0.9934 0.2495; 0.6349 0.2385 0.2150; 0.1345 0.2387 0.2149", "Zr": "0.9458 0.1170 0.7192; 0.4564 0.6151 0.7100; 0.2856 0.4354 0.6269; 0.7887 0.9320 0.6249; 0.7892 0.4319 0.6249; 0.2825 0.9372 0.6243; 0.1269 0.7563 0.5393; 0.6240 0.2595 0.5393; 0.6251 0.7584 0.5389; 0.1252 0.2595 0.5386; 0.9651 0.0785 0.4532; 0.4658 0.0781 0.4531; 0.9634 0.5825 0.4522; 0.4637 0.5813 0.4521; 0.8077 0.3936 0.3671; 0.3075 0.3940 0.3671; 0.3018 0.9053 0.3648; 0.8018 0.9052 0.3647; 0.6525 0.7040 0.2817; 0.1526 0.7039 0.2817; 0.6433 0.2225 0.2734; 0.1434 0.2223 0.2733", "Gd": "0.9514 0.6086 0.7138; 0.4546 0.0955 0.7129"}}, "notes_on_the_results": {"doubts": ["With the host's own atoms put back, the film with the dopants in the second layer relaxes in PET-MAD to 0.67 eV over the undoped film, so its values probably include a lasting rearrangement of the host or its protons."]}, "run_times": ["a crystal's r²SCAN+rVV10 relaxation in VASP, with steps from PET-MAD, 2 runs (12 atoms): 274 to 305 s each on 16 vCPUs (AMD EPYC).", "a search of the faces with the learned potential PET-MAD, 4 runs (72 to 84 atoms): 197 to 737 s each on 16 vCPUs (AMD EPYC, Intel Xeon).", "a film's r²SCAN+rVV10 relaxation in VASP, with steps from PET-MAD, 16 runs (72 to 84 atoms): 804 to 2,343 s each on 16 vCPUs (AMD EPYC, Intel Xeon).", "a search of the dopants' sites with the learned potential PET-MAD, 16 runs (83 atoms): 416 to 1,338 s each on 32 vCPUs (AMD EPYC, Intel Xeon).", "a search of the dopants' sites with the learned potential PET-MAD, 10 runs (83 atoms): 37 to 192 s each on 8 vCPUs (AMD EPYC, Intel Xeon).", "a film's single points in VASP, in r²SCAN+rVV10, r²SCAN, PBEsol and the LDA, with Bader's charges by critic2, 4 runs (83 to 84 atoms): 2,036 to 2,353 s each on 16 vCPUs (AMD EPYC, Intel Xeon).", "a film's one-shot HSE06 single point in VASP, after one in r²SCAN+rVV10, 4 runs (83 to 84 atoms): 1,533 to 2,067 s each on 32 vCPUs (AMD EPYC, Intel Xeon).", "a crystal's single points in VASP, in r²SCAN+rVV10, r²SCAN, PBEsol and the LDA, with Bader's charges by critic2 (12 atoms): 263 s on 8 vCPUs (AMD EPYC).", "a crystal's one-shot HSE06 single point in VASP, after one in r²SCAN+rVV10, 2 runs (12 atoms): 197 to 312 s each on 8 vCPUs (AMD EPYC).", "a crystal's r²SCAN+rVV10 relaxation in VASP, with steps from PET-MAD (40 atoms): 1,020 s on 32 vCPUs (Intel Xeon).", "a crystal's single points in VASP, in r²SCAN+rVV10, r²SCAN, PBEsol and the LDA, with Bader's charges by critic2 (40 atoms): 700 s on 32 vCPUs (AMD EPYC).", "a crystal's one-shot HSE06 single point in VASP, after one in r²SCAN+rVV10 (40 atoms): 790 s on 16 vCPUs (AMD EPYC).", "a crystal's single points in VASP, in r²SCAN+rVV10, r²SCAN, PBEsol and the LDA, with Bader's charges by critic2 (12 atoms): 179 s on 16 vCPUs (AMD EPYC)."]}